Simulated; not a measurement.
{"formula": "Na2Al2Si3O10", "space_group": "C2", "property": "infrared spectrum", "method": {"name": "r²SCAN, from the harmonic vibrations at Γ and the Born charges", "program": "dft", "known_error": "In our tests of r²SCAN on 200 measured infrared and Raman lines of 41 crystals, half of the frequencies were within 1.6% and nine in ten within 7%, soft ones worst, but no intensity was compared with a measurement."}, "notes": ["By symmetry, the optical modes are 49A + 50B, seen in both Raman and infrared spectra.", "Only a few kinds of bond are examined in naming a mode's motion, so it may also stretch others.", "The lines are at their harmonic, transverse frequencies. Stability away from Γ wasn't calculated. Intensities are areas, averaged over directions and for a mole of the formula as it's written. A relative one has the largest as 100. Brackets give the direction of the field that is absorbed. Only the main shares of the kinetic energy are given.", "The remaining notes are on the crystal's structure and ground state.", "The gap in r²SCAN is typically 20 to 30% too narrow, by our tests."], "caution": "Some of these results are doubtful; see the notes after them.", "structure": {"cell": {"a": 15.98, "b": 6.397, "c": 11.483, "beta": 133.7}, "sites": [["Na", "4c", 0.1178, 0, 0.3588], ["Na", "4c", 0.2486, 0.2854, 0.8609], ["Al", "4c", 0.0987, 0.5161, 0.2221], ["Al", "4c", 0.1312, 0.763, 0.7177], ["Si", "2a", 0, 0.9003, 0], ["Si", "2b", 0, 0.1468, 0.5], ["Si", "4c", 0.0943, 0.5193, 0.4637], ["Si", "4c", 0.1264, 0.2734, 0.0223], ["O", "4c", -0.0058, 0.7119, 0.6455], ["O", "4c", 0.0313, 0.2878, 0.4148], ["O", "4c", 0.0449, 0.4479, 0.8873], ["O", "4c", 0.0603, 1.0421, 0.9553], ["O", "4c", 0.1008, 0.7662, 0.1597], ["O", "4c", 0.1146, 1.0166, 0.645], ["O", "4c", 0.1537, 0.3272, 0.1829], ["O", "4c", 0.1585, 0.5529, 0.6486], ["O", "4c", 0.1777, 0.5093, 0.4298], ["O", "4c", 0.249, 0.2538, 0.0709]], "relaxed_in": "r²SCAN", "starting_structure": "a calculated one from the Materials Project"}, "values": {"infrared_active_lines": 99, "strongest_line_cm-1": 956, "its_intensity_km_per_mol": 1072, "total_intensity_km_per_mol": 10212, "highest_polar_longitudinal_frequency_cm-1": 1134, "lines": [{"frequency_cm-1": 80, "symmetry": "B (⊥ b)", "relative_intensity": 3, "raman_active": true, "kinetic_energy": "Na 85%"}, {"frequency_cm-1": 83, "symmetry": "A (∥ b)", "relative_intensity": 7, "raman_active": true, "kinetic_energy": "Na 62%, O 26%"}, {"frequency_cm-1": 88, "symmetry": "A (∥ b)", "relative_intensity": 0, "raman_active": true, "kinetic_energy": "Na 76%"}, {"frequency_cm-1": 94, "symmetry": "B (⊥ b)", "relative_intensity": 0, "raman_active": true, "kinetic_energy": "Na 63%, O 27%"}, {"frequency_cm-1": 99, "symmetry": "B (⊥ b)", "relative_intensity": 0, "raman_active": true, "kinetic_energy": "Na 59%, O 28%"}, {"frequency_cm-1": 105, "symmetry": "B (⊥ b)", "relative_intensity": 4, "raman_active": true, "kinetic_energy": "Na 70%, O 18%"}, {"frequency_cm-1": 106, "symmetry": "A (∥ b)", "relative_intensity": 1, "raman_active": true, "kinetic_energy": "O 57%, Na 22%"}, {"frequency_cm-1": 120, "symmetry": "A (∥ b)", "relative_intensity": 7, "raman_active": true, "kinetic_energy": "Na 66%, O 20%"}, {"frequency_cm-1": 126, "symmetry": "A (∥ b)", "relative_intensity": 0, "raman_active": true, "kinetic_energy": "Na 67%, O 21%"}, {"frequency_cm-1": 134, "symmetry": "B (⊥ b)", "relative_intensity": 6, "raman_active": true, "kinetic_energy": "O 46%, Na 41%"}, {"frequency_cm-1": 136, "symmetry": "A (∥ b)", "relative_intensity": 0, "raman_active": true, "kinetic_energy": "Na 78%, O 16%"}, {"frequency_cm-1": 139, "symmetry": "B (⊥ b)", "relative_intensity": 8, "raman_active": true, "kinetic_energy": "Na 56%, O 31%"}, {"frequency_cm-1": 144, "symmetry": "A (∥ b)", "relative_intensity": 0, "raman_active": true, "kinetic_energy": "O 49%, Na 29%"}, {"frequency_cm-1": 146, "symmetry": "B (⊥ b)", "relative_intensity": 7, "raman_active": true, "kinetic_energy": "Na 64%, O 30%"}, {"frequency_cm-1": 148, "symmetry": "A (∥ b)", "relative_intensity": 0, "raman_active": true, "kinetic_energy": "O 48%, Na 39%"}, {"frequency_cm-1": 150, "symmetry": "B (⊥ b)", "relative_intensity": 2, "raman_active": true, "kinetic_energy": "O 59%, Na 26%"}, {"frequency_cm-1": 150, "symmetry": "A (∥ b)", "relative_intensity": 0, "raman_active": true, "kinetic_energy": "O 46%, Na 43%"}, {"frequency_cm-1": 162, "symmetry": "A (∥ b)", "relative_intensity": 0, "raman_active": true, "kinetic_energy": "Na 49%, O 36%"}, {"frequency_cm-1": 165, "symmetry": "B (⊥ b)", "relative_intensity": 0, "raman_active": true, "kinetic_energy": "Na 47%, O 38%"}, {"frequency_cm-1": 172, "symmetry": "B (⊥ b)", "relative_intensity": 2, "raman_active": true, "kinetic_energy": "O 51%, Na 35%"}, {"frequency_cm-1": 175, "symmetry": "A (∥ b)", "relative_intensity": 0, "raman_active": true, "kinetic_energy": "O 53%, Na 24%, Al 19%"}, {"frequency_cm-1": 179, "symmetry": "B (⊥ b)", "relative_intensity": 0, "raman_active": true, "kinetic_energy": "O 70%, Si 18%"}, {"frequency_cm-1": 186, "symmetry": "A (∥ b)", "relative_intensity": 0, "raman_active": true, "kinetic_energy": "O 66%, Si 15%, Na 15%"}, {"frequency_cm-1": 191, "symmetry": "B (⊥ b)", "relative_intensity": 0, "raman_active": true, "kinetic_energy": "O 65%, Si 24%"}, {"frequency_cm-1": 212, "symmetry": "A (∥ b)", "relative_intensity": 0, "raman_active": true, "kinetic_energy": "O 58%, Si 22%, Al 18%"}, {"frequency_cm-1": 216, "symmetry": "B (⊥ b)", "relative_intensity": 0, "raman_active": true, "kinetic_energy": "O 68%, Si 16%"}, {"frequency_cm-1": 219, "symmetry": "B (⊥ b)", "relative_intensity": 1, "raman_active": true, "kinetic_energy": "O 68%, Si 24%"}, {"frequency_cm-1": 232, "symmetry": "A (∥ b)", "relative_intensity": 0, "raman_active": true, "kinetic_energy": "O 76%"}, {"frequency_cm-1": 245, "symmetry": "A (∥ b)", "relative_intensity": 0, "raman_active": true, "kinetic_energy": "O 78%"}, {"frequency_cm-1": 246, "symmetry": "B (⊥ b)", "relative_intensity": 5, "raman_active": true, "kinetic_energy": "O 60%, Al 25%"}, {"frequency_cm-1": 252, "symmetry": "B (⊥ b)", "relative_intensity": 3, "raman_active": true, "kinetic_energy": "O 68%, Al 21%"}, {"frequency_cm-1": 263, "symmetry": "A (∥ b)", "relative_intensity": 0, "raman_active": true, "kinetic_energy": "O 79%"}, {"frequency_cm-1": 269, "symmetry": "B (⊥ b)", "relative_intensity": 0, "raman_active": true, "kinetic_energy": "O 66%, Si 25%"}, {"frequency_cm-1": 290, "symmetry": "A (∥ b)", "relative_intensity": 0, "raman_active": true, "kinetic_energy": "O 71%"}, {"frequency_cm-1": 293, "symmetry": "B (⊥ b)", "relative_intensity": 3, "raman_active": true, "kinetic_energy": "O 78%, Si 17%"}, {"frequency_cm-1": 305, "symmetry": "A (∥ b)", "relative_intensity": 0, "raman_active": true, "kinetic_energy": "O 62%, Al 21%"}, {"frequency_cm-1": 311, "symmetry": "B (⊥ b)", "relative_intensity": 3, "raman_active": true, "kinetic_energy": "O 78%"}, {"frequency_cm-1": 312, "symmetry": "B (⊥ b)", "relative_intensity": 8, "raman_active": true, "kinetic_energy": "O 72%, Al 18%"}, {"frequency_cm-1": 314, "symmetry": "A (∥ b)", "relative_intensity": 0, "raman_active": true, "kinetic_energy": "O 77%"}, {"frequency_cm-1": 328, "symmetry": "B (⊥ b)", "relative_intensity": 4, "raman_active": true, "kinetic_energy": "O 71%, Si 18%"}, {"frequency_cm-1": 338, "symmetry": "B (⊥ b)", "relative_intensity": 0, "raman_active": true, "kinetic_energy": "O 62%, Al 26%"}, {"frequency_cm-1": 347, "symmetry": "A (∥ b)", "relative_intensity": 0, "raman_active": true, "kinetic_energy": "O 81%"}, {"frequency_cm-1": 357, "symmetry": "A (∥ b)", "relative_intensity": 2, "raman_active": true, "kinetic_energy": "O 74%, Al 18%"}, {"frequency_cm-1": 360, "symmetry": "B (⊥ b)", "relative_intensity": 2, "raman_active": true, "kinetic_energy": "O 77%"}, {"frequency_cm-1": 375, "symmetry": "B (⊥ b)", "relative_intensity": 12, "raman_active": true, "kinetic_energy": "O 55%, Al 32%"}, {"frequency_cm-1": 380, "symmetry": "A (∥ b)", "relative_intensity": 3, "raman_active": true, "kinetic_energy": "O 72%, Si 23%"}, {"frequency_cm-1": 383, "symmetry": "A (∥ b)", "relative_intensity": 4, "raman_active": true, "kinetic_energy": "O 72%, Si 22%"}, {"frequency_cm-1": 412, "symmetry": "B (⊥ b)", "relative_intensity": 3, "raman_active": true, "kinetic_energy": "O 65%, Si 25%"}, {"frequency_cm-1": 415, "symmetry": "A (∥ b)", "relative_intensity": 9, "raman_active": true, "kinetic_energy": "O 63%, Si 25%"}, {"frequency_cm-1": 416, "symmetry": "B (⊥ b)", "relative_intensity": 1, "raman_active": true, "kinetic_energy": "O 74%"}, {"frequency_cm-1": 423, "symmetry": "B (⊥ b)", "relative_intensity": 0, "raman_active": true, "kinetic_energy": "O 83%"}, {"frequency_cm-1": 428, "symmetry": "A (∥ b)", "relative_intensity": 29, "raman_active": true, "kinetic_energy": "O 63%, Si 23%"}, {"frequency_cm-1": 438, "symmetry": "A (∥ b)", "relative_intensity": 3, "raman_active": true, "kinetic_energy": "O 59%, Al 22%, Si 19%"}, {"frequency_cm-1": 445, "symmetry": "B (⊥ b)", "relative_intensity": 2, "raman_active": true, "kinetic_energy": "O 70%, Si 25%"}, {"frequency_cm-1": 468, "symmetry": "B (⊥ b)", "relative_intensity": 4, "raman_active": true, "kinetic_energy": "O 60%, Si 30%"}, {"frequency_cm-1": 470, "symmetry": "B (⊥ b)", "relative_intensity": 0, "raman_active": true, "kinetic_energy": "O 68%, Si 25%"}, {"frequency_cm-1": 478, "symmetry": "A (∥ b)", "relative_intensity": 0, "raman_active": true, "kinetic_energy": "O 61%, Al 25%"}, {"frequency_cm-1": 497, "symmetry": "A (∥ b)", "relative_intensity": 7, "raman_active": true, "kinetic_energy": "O 79%, Si 16%"}, {"frequency_cm-1": 500, "symmetry": "A (∥ b)", "relative_intensity": 0, "raman_active": true, "kinetic_energy": "O 85%"}, {"frequency_cm-1": 545, "symmetry": "A (∥ b)", "relative_intensity": 0, "raman_active": true, "kinetic_energy": "O 96%"}, {"frequency_cm-1": 552, "symmetry": "A (∥ b)", "relative_intensity": 0, "raman_active": true, "kinetic_energy": "O 95%"}, {"frequency_cm-1": 579, "symmetry": "B (⊥ b)", "relative_intensity": 30, "raman_active": true, "kinetic_energy": "O 68%, Si 16%, Al 16%"}, {"frequency_cm-1": 612, "symmetry": "A (∥ b)", "relative_intensity": 3, "raman_active": true, "kinetic_energy": "O 51%, Al 36%"}, {"frequency_cm-1": 616, "symmetry": "B (⊥ b)", "relative_intensity": 20, "raman_active": true, "kinetic_energy": "O 62%, Al 20%, Si 18%"}, {"frequency_cm-1": 623, "symmetry": "A (∥ b)", "relative_intensity": 6, "raman_active": true, "kinetic_energy": "O 49%, Al 38%"}, {"frequency_cm-1": 629, "symmetry": "B (⊥ b)", "relative_intensity": 32, "raman_active": true, "kinetic_energy": "O 58%, Al 22%, Si 19%"}, {"frequency_cm-1": 651, "symmetry": "A (∥ b)", "relative_intensity": 0, "raman_active": true, "kinetic_energy": "O 57%, Si 24%, Al 18%"}, {"frequency_cm-1": 660, "symmetry": "B (⊥ b)", "relative_intensity": 35, "raman_active": true, "kinetic_energy": "O 58%, Al 22%, Si 20%"}, {"frequency_cm-1": 671, "symmetry": "A (∥ b)", "relative_intensity": 27, "raman_active": true, "kinetic_energy": "O 43%, Si 38%, Al 18%"}, {"frequency_cm-1": 684, "symmetry": "A (∥ b)", "relative_intensity": 3, "raman_active": true, "kinetic_energy": "O 45%, Al 28%, Si 27%"}, {"frequency_cm-1": 691, "symmetry": "B (⊥ b)", "relative_intensity": 21, "raman_active": true, "kinetic_energy": "O 43%, Al 42%"}, {"frequency_cm-1": 721, "symmetry": "B (⊥ b)", "relative_intensity": 3, "raman_active": true, "kinetic_energy": "Al 40%, O 38%, Si 22%"}, {"frequency_cm-1": 731, "symmetry": "B (⊥ b)", "relative_intensity": 14, "raman_active": true, "kinetic_energy": "O 43%, Al 35%, Si 22%"}, {"frequency_cm-1": 738, "symmetry": "A (∥ b)", "relative_intensity": 0, "raman_active": true, "kinetic_energy": "O 41%, Al 37%, Si 22%"}, {"frequency_cm-1": 740, "symmetry": "B (⊥ b)", "relative_intensity": 2, "raman_active": true, "kinetic_energy": "O 49%, Al 28%, Si 23%"}, {"frequency_cm-1": 752, "symmetry": "A (∥ b)", "relative_intensity": 11, "raman_active": true, "kinetic_energy": "Al 41%, O 37%, Si 22%"}, {"frequency_cm-1": 769, "symmetry": "B (⊥ b)", "relative_intensity": 13, "raman_active": true, "kinetic_energy": "Si 56%, O 33%"}, {"frequency_cm-1": 777, "symmetry": "A (∥ b)", "relative_intensity": 1, "raman_active": true, "kinetic_energy": "O 48%, Al 32%, Si 19%"}, {"frequency_cm-1": 791, "symmetry": "B (⊥ b)", "relative_intensity": 2, "raman_active": true, "kinetic_energy": "Si 48%, O 39%"}, {"frequency_cm-1": 907, "symmetry": "B (⊥ b)", "relative_intensity": 84, "raman_active": true, "kinetic_energy": "O 69%, Si 30%", "motion": "stretches Si–O"}, {"frequency_cm-1": 912, "symmetry": "A (∥ b)", "relative_intensity": 47, "raman_active": true, "kinetic_energy": "O 72%, Si 25%", "motion": "stretches Si–O"}, {"frequency_cm-1": 923, "symmetry": "B (⊥ b)", "relative_intensity": 21, "raman_active": true, "kinetic_energy": "O 70%, Si 26%", "motion": "stretches Si–O"}, {"frequency_cm-1": 929, "symmetry": "A (∥ b)", "relative_intensity": 1, "raman_active": true, "kinetic_energy": "O 76%, Si 17%", "motion": "stretches Si–O"}, {"frequency_cm-1": 956, "symmetry": "A (∥ b)", "relative_intensity": 100, "raman_active": true, "kinetic_energy": "O 69%, Si 29%", "motion": "stretches Si–O"}, {"frequency_cm-1": 961, "symmetry": "B (⊥ b)", "relative_intensity": 9, "raman_active": true, "kinetic_energy": "O 71%, Si 27%", "motion": "stretches Si–O"}, {"frequency_cm-1": 962, "symmetry": "A (∥ b)", "relative_intensity": 45, "raman_active": true, "kinetic_energy": "O 66%, Si 33%", "motion": "stretches Si–O"}, {"frequency_cm-1": 975, "symmetry": "B (⊥ b)", "relative_intensity": 12, "raman_active": true, "kinetic_energy": "O 70%, Si 29%", "motion": "stretches Si–O"}, {"frequency_cm-1": 991, "symmetry": "A (∥ b)", "relative_intensity": 6, "raman_active": true, "kinetic_energy": "O 67%, Si 32%", "motion": "stretches Si–O"}, {"frequency_cm-1": 992, "symmetry": "B (⊥ b)", "relative_intensity": 9, "raman_active": true, "kinetic_energy": "O 69%, Si 29%", "motion": "stretches Si–O"}, {"frequency_cm-1": 999, "symmetry": "A (∥ b)", "relative_intensity": 0, "raman_active": true, "kinetic_energy": "O 75%, Si 24%", "motion": "stretches Si–O"}, {"frequency_cm-1": 1002, "symmetry": "B (⊥ b)", "relative_intensity": 19, "raman_active": true, "kinetic_energy": "O 66%, Si 33%", "motion": "stretches Si–O"}, {"frequency_cm-1": 1012, "symmetry": "A (∥ b)", "relative_intensity": 0, "raman_active": true, "kinetic_energy": "O 85%", "motion": "stretches Si–O"}, {"frequency_cm-1": 1013, "symmetry": "B (⊥ b)", "relative_intensity": 45, "raman_active": true, "kinetic_energy": "O 74%, Si 24%", "motion": "stretches Si–O"}, {"frequency_cm-1": 1023, "symmetry": "A (∥ b)", "relative_intensity": 9, "raman_active": true, "kinetic_energy": "O 82%", "motion": "stretches Si–O"}, {"frequency_cm-1": 1028, "symmetry": "B (⊥ b)", "relative_intensity": 59, "raman_active": true, "kinetic_energy": "O 75%, Si 21%", "motion": "stretches Si–O"}, {"frequency_cm-1": 1030, "symmetry": "A (∥ b)", "relative_intensity": 3, "raman_active": true, "kinetic_energy": "O 67%, Si 31%", "motion": "stretches Si–O"}, {"frequency_cm-1": 1051, "symmetry": "B (⊥ b)", "relative_intensity": 80, "raman_active": true, "kinetic_energy": "O 71%, Si 26%", "motion": "stretches Si–O"}, {"frequency_cm-1": 1079, "symmetry": "A (∥ b)", "relative_intensity": 4, "raman_active": true, "kinetic_energy": "O 70%, Si 27%", "motion": "stretches Si–O"}, {"frequency_cm-1": 1104, "symmetry": "B (⊥ b)", "relative_intensity": 9, "raman_active": true, "kinetic_energy": "O 62%, Si 37%", "motion": "stretches Si–O"}]}, "ground_state": {"method": "r²SCAN", "program": "dft", "energy_above_hull_meV_per_atom": 45, "magnetic_order": "none"}, "notes_on_the_results": {"notes": ["The second strongest line, at 907 cm⁻¹, is 84% as strong as the strongest, so a small error could make them change places.", "The Born charges, as means over directions and each element's atoms, are 1.15 for Na, 2.61 for Al, 3.00 for Si and −1.65 for O. A line's dipole needn't follow from the mean Born charges, since their principal values run from −2.66 to −1.02 for O.", "The remaining notes are on the crystal's structure and ground state.", "Learned potentials relaxed some other structures of this formula and put them higher, and DFT didn't calculate them, so one may still be lower."]}, "run_times": {"this_property": ["r²SCAN DFPT Γ-point phonons, permittivity and Born charges with their ground state (34 atoms, 24 k-points, further k-points of its own for the field's response): 2.0 min on 16 vCPUs (Intel Xeon)."]}}